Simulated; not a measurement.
{"formula": "V2F7", "space_group": "C2/c", "property": "surface energy and band edges", "of": {"face": "(1 1 0)", "terminations": ["half a plane of F, with half a plane of F at 0.22 Å and V at 1.21 Å beneath it as cut", "half a plane of F, with half a plane of F at 0.16 Å and F at 1.26 Å beneath it as cut"]}, "method": {"name": "r²SCAN+U (U = 1 eV on V) on a slab", "program": "dft"}, "notes": ["The cut isn't flat, but goes round some atoms.", "The cut breaks 4.3 V–F (1.93 to 1.95 Å) bonds per nm², for the two new faces together.", "The slab's two sides differ, so its energy and stress are their means, and any pair of numbers is in the order of the terminations.", "In the slab, the orbitals that have a U started from the crystal's own filling. The free atoms were slightly shaken. The outer ions' other fillings weren't searched, and one may lie lower.", "The slab is bare and stoichiometric. A learned potential (PET-OMat) chose its cut and starting positions, from which r²SCAN+U relaxed it, with its middle held.", "The remaining notes are on the crystal's structure and ground state.", "In our tests on five chlorides and bromides, the gap in r²SCAN with a U was up to 1.5 eV too narrow. We have tested no fluoride, whose gap may be several eV too narrow.", "r²SCAN+U can choose the wrong magnetic order, or give one to a crystal that really has none.", "With a U, an order of the d orbitals can distort a crystal far more than it really does."], "caution": "Some of these results are doubtful; see the notes after them.", "structure": {"cell": {"a": 12.975, "b": 6.544, "c": 7.307, "beta": 123.98}, "sites": [["V", "4a", 0, 0, 0], ["V", "4c", 0.25, 0.25, 0], ["F", "4e", 0, 0.0992, 0.25], ["F", "8f", 0.1229, 0.2018, 0.0545], ["F", "8f", 0.1312, 0.1923, 0.6933], ["F", "8f", 0.2098, 0.4932, 0.4532]], "relaxed_in": "r²SCAN+U (U = 1 eV on V)", "starting_structure": "a calculated one from the Materials Project", "slab": {"atoms": 36, "thickness_A": 11.2, "surface_cell": {"a": 7.31, "b": 7.29, "gamma": 59.7}}}, "values": {"mean_surface_energy_J_per_m2": null, "ionisation_energy_eV": null, "electron_affinity_eV": null}, "ground_state": {"method": "r²SCAN+U", "program": "dft", "energy_above_hull_meV_per_atom": 7, "magnetic_order": "antiferromagnetic"}, "notes_on_the_results": {"notes": ["Those differ slightly, which adds to the error of any difference between the runs, and can by itself fail a check.", "The slab, or the cell that it's set against, may not have kept the crystal's state of spins and orbitals. So its figures are unreliable, and none is given as a value.", "The remaining notes are on the crystal's structure and ground state.", "The crystal's relaxation began in space group Imma with 18 atoms in the primitive cell, and didn't keep that symmetry."], "on_the_method": {"known_error": "None applies, since it gives no value."}}, "run_times": {"this_property": ["The learned potential PET-OMat, first guess at the structure, which DFT may not use (18 atoms): 7 s on 4 vCPUs (AMD EPYC).", "The learned potential PET-OMat, screening and relaxations of candidate slabs, 4 runs: from 2.8 min (at most 96 atoms, 1 face) to 9.5 min (at most 96 atoms, 12 faces) on 16 vCPUs, summing to 19 min.", "r²SCAN+U single point, 29 runs (spin-polarised): from 6 s (18 atoms, 45 k-points) to 39 min (54 atoms, 64 k-points, cell with vacuum) on 16 vCPUs, summing to 2.7 h.", "r²SCAN+U relaxation in a fixed cell, 18 runs (spin-polarised): from 17 s (18 atoms, 48 k-points, 5 steps) to 16 min (72 atoms, 6 k-points, cell with vacuum, 14 steps) on 16 vCPUs, summing to 77 min.", "r²SCAN+U single point with band energies (54 atoms, 16 k-points, bands at 20 k-points, spin-polarised, cell with vacuum): 4.0 min on 16 vCPUs (Intel Xeon).", "r²SCAN+U single point with band energies (18 atoms, 30 k-points, bands at 1 k-point, spin-polarised): 26 s on 4 vCPUs (Intel Xeon).", "r²SCAN+U relaxation in a fixed cell (36 atoms, 9 k-points, spin-polarised, cell with vacuum, 15 steps): 35 min on 16 vCPUs (Intel Xeon).", "HSE06 single point with band energies (18 atoms, 30 k-points, bands at 3 k-points, spin-polarised): 55 s on 16 vCPUs (AMD EPYC).", "HSE06 single point (36 atoms, 12 k-points, spin-polarised, cell with vacuum): 3.5 h on 16 vCPUs (Intel Xeon).", "Together these used 135 vCPU-hours.", "These runs were for 7 cuts of its faces together."]}}